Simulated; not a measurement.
{"formula": "Pd9Ag2Sn", "space_group": "P4/mmm", "property": "electric field gradients and quadrupole couplings", "method": {"name": "r²SCAN", "program": "our DFT code", "known_error": "In our tests on 74 crystals, 83 quadrupole couplings of various elements lay typically 10% from the measured ones, and within 25% four times in five, though small ones can be far off."}, "notes": ["The gradients are for atoms at rest. Vzz is the tensor's principal value of largest size. A coupling is the size of eQVzz/h, for the isotope's tabulated quadrupole moment Q (Stone, IAEA, INDC(NDS)-0833, 2021). A site's number counts its element's sites in the structure's order.", "Spin–orbit coupling is left out, which can move the gradients at and beside Sn. In our tests it moved some heavy elements' by next to nothing, and Bi's in Bi₂Se₃ by over half."], "caution": "Some of these results are doubtful; see the notes after them.", "values": {"sites": {"Pd1": {"Vzz_1e21_V_per_m2": -5.43, "asymmetry": 0.0, "Vzz_axis": "along c", "isotope": "105Pd", "quadrupole_coupling_size_MHz": 86.7, "highest_NQR_line_MHz": 26.0}, "Pd2": {"Vzz_1e21_V_per_m2": 2.22, "asymmetry": 0.53, "Vzz_axis": "at right angles to c", "isotope": "105Pd", "quadrupole_coupling_size_MHz": 35.4, "highest_NQR_line_MHz": 10.1}, "Pd3": {"Vzz_1e21_V_per_m2": 2.63, "asymmetry": 0.0, "Vzz_axis": "along c", "isotope": "105Pd", "quadrupole_coupling_size_MHz": 42.0, "highest_NQR_line_MHz": 12.6}, "Pd4": {"Vzz_1e21_V_per_m2": -3.5, "asymmetry": 0.7, "Vzz_axis": "at right angles to c", "isotope": "105Pd", "quadrupole_coupling_size_MHz": 55.9, "highest_NQR_line_MHz": 15.5}, "Ag": {"Vzz_1e21_V_per_m2": 0.48, "asymmetry": 0.0}, "Sn": {"Vzz_1e21_V_per_m2": -3.35, "asymmetry": 0.0}}}, "structure": {"cell": {"a": 4.015, "c": 11.627}, "sites": [["Pd", "1a", 0, 0, 0], ["Pd", "2e", 0, 0.5, 0.5], ["Pd", "2g", 0, 0, 0.3338], ["Pd", "4i", 0, 0.5, 0.1658], ["Ag", "2h", 0.5, 0.5, 0.3341], ["Sn", "1c", 0.5, 0.5, 0]], "relaxed_in": "r²SCAN", "starting_structure": "a calculated one from the Alexandria database"}, "ground_state": {"method": "r²SCAN", "program": "our DFT code", "energy_above_hull_meV_per_atom": 25, "magnetic_order": "none"}, "notes_on_the_results": {"notes": ["At Pd2, a coarser mesh of k-points changes the gradient by 6%.", "By Löwdin's projections, Pd1's d orbitals hold 9.36 electrons, and dxy + dx²−y² − (dxz + dyz)/2 − dz² is −0.04, with z along the axis of Vzz; Pd3's d orbitals hold 9.38 electrons, and dxy + dx²−y² − (dxz + dyz)/2 − dz² is +0.07, with z along the axis of Vzz; Pd4's d orbitals hold 9.39 electrons, and dxy + dx²−y² − (dxz + dyz)/2 − dz² is −0.01, with z along the axis of Vzz. These counts move charge from anions to cations, so they compare only between sites with like neighbours, and to about 0.03 electron. A positive imbalance makes Vzz more positive, but uneven p orbitals, which aren't counted, often outweigh it.", "The gradient at Pd1, Pd2, Pd3 and Pd4 is what is left of large parts that cancel. In our repeats of gradients over 0.3 × 10²¹ V/m² that passed our other checks, our DFT code's and VASP's sizes differed by over a quarter at 3 of 36 sites of Pd and 12 of 55 of Pt.", "At Ag and Sn, a coarser mesh of k-points may change the gradient by up to a quarter, or by 0.04 × 10²¹ V/m² where it is small."]}, "run_times": {"this_property": ["Our DFT code, r²SCAN single point with electric field gradients (12 atoms, 968 k-points): 21 s on 16 vCPUs (Intel Xeon).", "Our DFT code, r²SCAN single point with electric field gradients (12 atoms, 432 k-points): 38 s on 4 vCPUs (Intel Xeon).", "Our DFT code, r²SCAN single point (12 atoms, 432 k-points): 58 s on 4 vCPUs (Intel Xeon).", "Together these used 12 vCPU-minutes."]}}